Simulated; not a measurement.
{"formula": "K2Sr2NpO6", "space_group": "C2/m", "property": "refractive index and optical absorption", "method": {"name": "r²SCAN by independent particles, moved to HSE06's gap, without excitons, local fields, phonons or spin–orbit coupling", "program": "dft", "known_error": "We have no test on magnets, and in our tests on 54 other crystals with direct gaps over 1.2 eV, it missed the refractive index measured below the gap by 3% on average."}, "notes": ["In a magnet one shift for all transitions is crude, and those within an ion's own shell, which colour many such crystals, are missing. With Np, spin–orbit coupling could lower the edge by anything from almost nothing to about 1.2 eV, and no value from this spectrum is corrected for that. If p, d or f levels of Np form a band edge, spin–orbit coupling mixes them, which can brighten a weak or forbidden transition, though not one that parity forbids, and can shrink the spread between polarisations. r²SCAN misplaces the f levels of Np, so the transitions from or to them are unreliable.", "Spin–orbit coupling, which is left out, splits a partly filled f shell, and may change the gap and this spectrum markedly.", "The onsets share the error of HSE06's gap. We have no test on such magnets, and in our tests on four magnetic dioxides of actinides HSE06 missed the measured gap by 0.3 eV on average.", "Coordinates of k are in the reciprocal axes of the conventional cell.", "The remaining notes are on the crystal's structure and ground state.", "A partly filled 5f shell has several states in r²SCAN, and a calculation can end in one that is up to 0.1 eV per atom above the lowest, with another gap and another ranking of the magnetic orders.", "The ground state's moments on neptunium are the spins alone, without the orbital moments that spin–orbit coupling brings. The real moments on neptunium, and their order, may be quite different, or they may vanish.", "r²SCAN puts the filled 5f levels of neptunium too high and the empty ones too low, so the real gap may be much wider than r²SCAN's, as it was by 1.5 to 2 eV in our tests of three dioxides.", "With spin–orbit coupling a gap in r²SCAN is usually too narrow, so it needn't be nearer the real one than the gap without.", "r²SCAN can choose the wrong magnetic order, or give one to a crystal that really has none."], "caution": "Some of these results are doubtful; see the notes after them.", "values": {"refractive_index_at_long_wavelengths": 1.74, "electronic_permittivity": 3.04, "refractive_index_at_589_nm": 1.77, "refractive_index_at_589_nm_by_polarisation": {"perpendicular to the ab plane": 1.72, "along a": 1.79, "along b": 1.81}, "birefringence_at_long_wavelengths": 0.086, "birefringence_at_589_nm": 0.093, "abbe_number": 37, "onset_of_direct_absorption_at_1_per_μm_eV": 5.36, "onset_above_band_gap_eV": 1.03, "onset_of_direct_absorption_at_10_per_μm_eV": 5.45, "direct_absorption_at_589_nm_per_μm": 0, "efficiency_of_an_ideal_solar_cell_0.5_μm_thick_by_direct_absorption_percent": 0.0}, "structure": {"cell": {"a": 6.314, "b": 10.595, "c": 6.558, "beta": 107.85}, "sites": [["K", "4g", 0, 0.1675, 0], ["Sr", "4h", 0, 0.3375, 0.5], ["Np", "2c", 0, 0, 0.5], ["O", "4i", 0.2131, 0, 0.3154], ["O", "8j", 0.1949, 0.1457, 0.6787]], "relaxed_in": "r²SCAN", "starting_structure": "a calculated one from the Alexandria database"}, "ground_state": {"method": "r²SCAN", "program": "dft", "energy_above_hull_meV_per_atom": 25, "magnetic_order": "ferromagnetic", "kind_of_order_is_decided_in_this_method": false}, "notes_on_the_results": {"notes": ["Every transition is moved up by 2.11 eV, which makes the least direct gap 4.36 eV, as in HSE06. The band gap in HSE06 is 4.33 eV, and without phonons nothing is absorbed between the two.", "The transition across r²SCAN's least direct gap, at the zone-boundary point k = (0, 1, 0), is forbidden or nearly so: its Kane energy 2|p|²/m is under 0.01 eV. The first transition at that point whose mean Kane energy is 1 eV or more lies 2.77 eV higher.", "Direct absorption that is under 1 per μm, but can still matter in a thick piece, begins at the least direct gap of 4.36 eV.", "Some polarisation reaches 1 per μm at 4.97 eV, but from 5.00 to 5.33 eV none does, and only at 5.42 eV do they all. The first polarisation lies along a and the last at 27° from c, 43° apart. In between, the strongest absorption falls back to 0.04 per μm, at 5.30 eV.", "Up to 11 eV, the mean ε₂, smoothed by 0.1 eV, has peaks of 2.8 at 6.0 eV and 4.3 at 8.3 eV.", "A weaker band lies below the main absorption, and the onset at 1 per μm may be either's.", "The remaining notes are on the crystal's structure and ground state.", "The magnetic order is undecided, since the lowest states are too close to rank with confidence."]}, "run_times": {"this_property": ["HSE06 single point with band energies, 2 runs (11 atoms, 36 k-points, bands at 3 k-points, spin-polarised): 74 s to 2.2 min each on 16 vCPUs.", "PBEsol+U single point, 2 runs (11 atoms, 18 k-points, spin-polarised): 8 to 11 s each on 4 vCPUs.", "PBEsol+U search for the lowest filling of the orbitals (11 atoms, 18 k-points, spin-polarised, light settings): 77 s on 4 vCPUs (Intel Xeon).", "r²SCAN single point with independent-particle optics, 2 runs (11 atoms, 192 k-points, spin-polarised): 48 s (1 k-point for the optics, 40 empty bands) and 4.1 min (64 empty bands, k·p interpolation between the k-points) on 16 vCPUs (Intel Xeon).", "Together these used 2.3 vCPU-hours."]}}